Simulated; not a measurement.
{"series": "Guests put into the same voids of amorphous Ni₅₀Zr₅₀, in which only the guest changes", "guest": "Rh", "host": "amorphous Ni₅₀Zr₅₀", "what": "One extra Rh atom, put in turn into each cell's roomiest void and the roomiest that lies 4.5 Å or more from that, and the lowest way that was found out of the place in which it comes to rest. That can be the site of a host atom, which it has pushed away. These are single hops, often uphill or with neighbours moving too, and not a path across the film.", "method": "Plane-wave PAW DFT in our DFT code, in neutral cells at the host's own lattice, with a Gaussian smearing of 0.1 eV and no vibrational terms. r²SCAN relaxed the atoms to about 0.025 eV/Å, and ran climbing-image elastic bands to 0.06, at the one k-point (¼, ¼, ¼) and without the program's default test that a top has only one unstable direction. Its energies are single points with a search for lower electronic states, on a shifted 2×2×2 mesh, with a smooth cutoff centred on 510 eV, and are extrapolated to no smearing. PBEsol and RPBE have the same structures, scaled to the host's volume in that functional, with no relaxation or search of their own, so a very low barrier can come out negative. They start from r²SCAN's state, or for a foreign guest from V to Ni afresh, with a moment on it.", "search": "The learned potential PET-MAD-S 1.6 let the guest fall, up to six times, to any lower state that it found within 2 Å or behind a barrier under 0.3 eV. It then pulled it in up to 16 directions until it rested in a well 2 Å or more away, and relaxed up to six of those paths. r²SCAN ran up to four of the lowest. From r²SCAN's start, another learned potential then made bands to up to 32 points around the guest, and r²SCAN ran up to three of the lowest. Where r²SCAN met a lower start, both searches proposed again from there, for up to six rounds in all. r²SCAN's lowest band from the last start that moves the guest 1.8 Å or more is given, with any that ends in a well preferred.", "definitions": "The solution energy is the cell's with the guest, less the host's and that of an atom of the guest's element. Where the host relaxed to a lower state once the guest was taken out, that state is the reference (host_settled_by_eV). The barrier is the path's top over its start, and the top over the element is the sum of those two. Any settling of the glass along the path counts in its top and end. An element's reference is its crystal, relaxed in each functional: face-centred cubic Rh. A rate is (kT/h) exp(−barrier/kT), with that prefactor assumed, for a guest that is already at the start. It ignores the hop back, and so is no rate of diffusion. Neighbours lie within 0.45 Å of the sum of the two covalent radii. Charges and volumes are Bader's, and are null where the program warned of unstable basins at or beside the guest, and for Be, whose charges proved erratic. Moments are Hirshfeld's, and in a host that is otherwise no magnet a small one on the cell alone may be an artefact. atoms_near lists those within 3.6 Å of the guest, by their x, y and z from it in Å. band is at the one k-point, and gives each image's distance of the guest from its start in Å, and its energy in eV. Of the other bands, an unfinished one was usually stopped as too high, so its top is no saddle, and one to no well ends under 0.05 eV below its top. band's_warnings are the program's own codes. estimated_change_at_a_relaxed_volume_eV comes from the pressures and the bulk modulus, and isn't included in any value.", "lab_check": "This missed its check. In 16 scored cases in glasses of metals alone, the main method's mean barrier was on average 48% from the measured activation energy of diffusion (Hahn et al., 1987; Dörner and Mehrer, 1991; Sharma et al., 1994; Faupel et al., 2003; Rigoni et al., 2024), and too low in all, where our mark was 20%. So these single hops' barriers and rates shouldn't be taken for those of long-range diffusion. Changes between guests in one glass were off by a mean of 0.18 eV, or 65% of their measured size, and 8 of the 8 over 0.3 eV had the right sign. Ag's mean barrier in CuZr was 32% over a doubtful measurement that we had set aside beforehand. No solution energy was checked.", "known_errors": "Sites differ, so in nitrides and carbides a case's mean solution energy has a standard error of about 0.24 eV (34% of its typical size), and its mean barrier one of 0.23 eV (18%). In other hosts those are 0.16 eV (26%) and 0.18 eV (16%). A missed path leaves a barrier too high, and a missed site leaves a solution energy too high and usually its barrier too low. A settling of the glass that no run exposed counts as binding, and leaves a solution energy too low. The later rounds of the search lowered the first round's top by over 0.1 eV in 161 of 791 voids. In 5% of hops the motion across the top is chiefly the host's, so the barrier of the guest's own step may differ. In 15 cases, a search twice as hard from another seed moved 90 solution energies by a mean of 0.24 eV (31% of their mean size): 22 down and 14 up by over 0.1 eV, and at worst by 2.0. It moved 88 barriers by a mean of 0.29 eV (22% of their mean size): 22 down and 24 up by over 0.1 eV, and at worst by 2.5. It moved those 15 cases' mean barriers by a mean of 0.16 eV (12% of their mean size). Going from the one k-point to the mesh moved 1309 barriers of voids and vacancies by a mean of 0.05 eV (5% of their mean size), and a 3×3×3 mesh then moved 16 voids' barriers by a mean of 0.02 eV (1% of their mean size). VASP's r²SCAN, on the same structures, differed from 23 barriers by a mean of 0.005 eV (0.5% of their mean size). The test of a top's order left 13 voids' barriers unchanged, 12 of them in metallic glasses. Three more, in trial cells of nitrides, gave no comparison, as the repeat found a lower start. No larger cell was tried.", "the_host": {"cells": "3 periodic cells with no surface, chosen from four or five for a low energy and no strong Bragg peak, though so small a cell can be partly ordered or demixed. Learned potentials quenched them from the melt (NEP89, under 1 GPa, at about 1, 20 and 30 K/ps). The learned PET-MAD-S 1.6 annealed each briefly and kept whichever of 380 or more local disturbances, swaps of unlike atoms among them, lowered it, and r²SCAN relaxed it to about zero stress. Such a glass can still settle further, and a deposited film can be more porous, less pure or crystalline.", "atoms_in_a_cell": {"Ni": 50, "Zr": 50}, "in_r²SCAN_without_spin": {"density_g_cm3": 7.52, "one_cell's_rough_bulk_modulus_GPa": 140, "states_at_the_Fermi_level_per_eV_and_atom": 0.84, "mean_Bader_charges_e": {"Ni": -1.28, "Zr": 1.28}}}, "over_the_voids": {"solution_energy_eV": {"count": 6, "mean": {"PBEsol": -0.99, "RPBE": -1.03}, "r²SCAN's_range": [-1.55], "r²SCAN's_standard_error": 0.11, "methods'_agreement_beyond_0.05_eV": {"on_each_member's_sign": {"agree": 6, "disagree": 0}, "on_each_pair's_order": {"agree": 12, "disagree": 0, "too_close_to_tell": 3}}}, "barrier_eV": {"count": 6, "mean": {"r²SCAN": 0.86, "PBEsol": 0.89, "RPBE": 0.79}, "r²SCAN's_range": [1.53], "r²SCAN's_standard_error": 0.16, "methods'_agreement_beyond_0.05_eV": {"on_each_member's_sign": {"agree": 6, "disagree": 0}, "on_each_pair's_order": {"agree": 14, "disagree": 0, "too_close_to_tell": 1}}}, "top_over_the_element_eV": {"count": 6, "mean": {"r²SCAN": -0.27, "PBEsol": -0.1, "RPBE": -0.24}, "r²SCAN's_range": [-0.47, 0.17], "r²SCAN's_standard_error": 0.1, "methods'_agreement_beyond_0.05_eV": {"on_each_member's_sign": {"agree": 5, "disagree": 1}, "on_each_pair's_order": {"agree": 12, "disagree": 0, "too_close_to_tell": 3}}}}, "voids": [{"cell": 1, "took_the_site_of_a_host_atom": "Ni", "solution_energy_eV": {"r²SCAN": -1.55, "PBEsol": -1.37, "RPBE": -1.39}, "barrier_eV": {"r²SCAN": 1.08, "PBEsol": 1.09, "RPBE": 1.0}, "top_over_the_element_eV": {"r²SCAN": -0.47, "PBEsol": -0.28, "RPBE": -0.39}, "end_over_start_eV": {"r²SCAN": 0.77, "PBEsol": 0.8, "RPBE": 0.76}, "log10_of_the_hop's_rate_per_s": {"100 °C": {"r²SCAN": -1.8, "PBEsol": -1.8, "RPBE": -0.7, "spread": 1.1}, "400 °C": {"r²SCAN": 5.0, "PBEsol": 5.0, "RPBE": 5.6, "spread": 0.6}}, "in_r²SCAN": {"start's_distance_from_the_void_Å": 3.4, "at_the_start": {"neighbours": {"Ni": {"count": 4, "shortest_Å": 2.68, "mean_Å": 2.83}, "Zr": {"count": 6, "shortest_Å": 2.62, "mean_Å": 2.7}}, "charge_e": -1.53, "volume_Å³": 21.1, "moment_μB": 0.0, "atoms_near": "Zr -0.31 0.08 2.60; Zr 1.34 -2.15 -0.78; Zr -1.96 1.15 -1.41; Ni 0.41 2.58 -0.63; Zr 2.52 0.28 1.03; Zr 1.77 0.73 -1.97; Ni -1.36 2.18 1.01; Zr -2.00 -1.86 -0.50; Ni -0.51 -1.28 -2.50; Ni -2.84 0.30 0.98; Ni 1.36 -2.08 1.97"}, "host_atoms_displaced_over_1_Å_at_the_start": {"Ni": 4}, "rise_in_the_cell's_pressure_on_insertion_GPa": 1.3, "estimated_change_at_a_relaxed_volume_eV": {"solution_energy": -0.06, "barrier": -0.01}, "at_the_top": {"neighbours": {"Ni": {"count": 3, "shortest_Å": 2.52, "mean_Å": 2.65}, "Zr": {"count": 7, "shortest_Å": 2.4, "mean_Å": 2.92}}, "charge_e": -1.43, "volume_Å³": 22.1, "moment_μB": 0.0, "atoms_near": "Zr 0.27 -0.93 2.20; Ni 0.65 2.21 -1.01; Zr -1.45 0.50 -2.05; Ni -2.64 -0.35 0.40; Ni -1.98 1.87 0.10; Zr 2.03 0.26 -2.19; Zr -1.59 -2.43 -0.91; Zr 2.96 -0.53 0.70; Zr 1.86 2.15 1.30; Ni -0.21 1.72 2.68; Zr 1.61 -2.59 -1.09; Ni -0.16 -1.94 -3.00"}, "moving_most_across_the_top": "Ni, 2.7 Å from the guest", "at_the_end": {"neighbours": {"Ni": {"count": 5, "shortest_Å": 2.47, "mean_Å": 2.63}, "Zr": {"count": 6, "shortest_Å": 2.63, "mean_Å": 2.88}}, "charge_e": -1.28, "volume_Å³": 20.2, "moment_μB": 0.0}, "jump_Å": 2.5, "neighbours_left_behind": 5, "other_atoms_that_moved_over_1_Å": ["Ni 2.1"], "band": [[0.0, 0.0], [0.1, 0.09], [0.2, 0.41], [0.6, 0.91], [0.9, 1.01], [1.4, 0.96], [1.5, 0.96], [1.7, 0.95], [2.0, 0.91], [2.3, 0.83], [2.5, 0.78]], "other_bands'_tops_eV": ["1.39", "1.46", "1.47", "1.41 (unfinished)", "1.43 (unfinished)", "2.29 (unfinished)"], "moved_with_spin": false, "rise_in_the_cell's_pressure_from_start_to_top_GPa": 0.12}}, {"cell": 1, "solution_energy_eV": {"PBEsol": -0.64, "RPBE": -0.72}, "barrier_eV": {"PBEsol": 0.44, "RPBE": 0.42}, "top_over_the_element_eV": {"PBEsol": -0.19, "RPBE": -0.3}, "end_over_start_eV": {"PBEsol": 0.22, "RPBE": 0.24}, "log10_of_the_hop's_rate_per_s": {"100 °C": {"r²SCAN": 6.2, "PBEsol": 6.9, "RPBE": 7.2, "spread": 1.0}, "400 °C": {"r²SCAN": 9.5, "PBEsol": 9.8, "RPBE": 10.0, "spread": 0.5}}, "in_r²SCAN": {"start's_distance_from_the_void_Å": 1.4, "at_the_start": {"neighbours": {"Ni": {"count": 5, "shortest_Å": 2.52, "mean_Å": 2.69}, "Zr": {"count": 7, "shortest_Å": 2.53, "mean_Å": 2.96}}, "charge_e": -1.22, "volume_Å³": 20.1, "moment_μB": 0.0, "atoms_near": "Ni 1.56 1.92 0.47; Zr -2.42 -0.73 0.19; Zr 2.03 -0.04 -1.58; Ni 0.66 0.64 2.43; Ni -0.27 -1.86 -1.82; Ni 1.47 -2.33 -0.19; Zr 0.19 -1.98 2.03; Ni -2.33 1.64 -0.74; Zr -0.04 2.49 -1.59; Zr -0.89 2.56 1.47; Zr -1.45 0.42 -2.91; Zr 3.02 -0.38 1.63"}, "host_atoms_displaced_over_1_Å_at_the_start": {"Zr": 1}, "rise_in_the_cell's_pressure_on_insertion_GPa": 1.53, "estimated_change_at_a_relaxed_volume_eV": {"solution_energy": -0.08, "barrier": 0.02}, "at_the_top": {"neighbours": {"Ni": {"count": 3, "shortest_Å": 2.47, "mean_Å": 2.62}, "Zr": {"count": 7, "shortest_Å": 2.53, "mean_Å": 2.88}}, "charge_e": -1.54, "volume_Å³": 21.9, "moment_μB": 0.0, "atoms_near": "Ni 0.86 2.16 -0.83; Ni 0.19 1.80 1.76; Zr -2.06 -0.80 -1.24; Zr -0.35 -2.40 0.90; Zr 2.53 -0.59 0.25; Ni 0.79 -2.26 -1.56; Zr -2.05 0.20 2.14; Zr -1.56 2.53 0.10; Zr 1.27 -0.07 -2.79; Ni 2.41 1.75 1.20; Zr 0.76 -0.33 3.34"}, "moving_most_across_the_top": "Ni, 2.5 Å from the guest", "at_the_end": {"neighbours": {"Ni": {"count": 3, "shortest_Å": 2.45, "mean_Å": 2.54}, "Zr": {"count": 7, "shortest_Å": 2.53, "mean_Å": 2.88}}, "charge_e": -1.55, "volume_Å³": 21.2, "moment_μB": 0.0}, "jump_Å": 2.11, "neighbours_left_behind": 5, "other_atoms_that_moved_over_1_Å": ["Ni 1.9", "Zr 1.2", "Zr 1.2"], "band": [[0.0, 0.0], [0.2, 0.12], [0.5, 0.26], [0.7, 0.27], [0.9, 0.26], [1.1, 0.14], [1.2, 0.07], [1.5, 0.17], [1.7], [1.9, 0.24], [2.1, 0.18]], "other_bands'_tops_eV": ["0.88 (unfinished)", "0.98 (unfinished)", "0.99 (unfinished)", "1.21 (unfinished)", "1.57 (unfinished)"], "moved_with_spin": false, "rise_in_the_cell's_pressure_from_start_to_top_GPa": -0.23}}, {"cell": 2, "took_the_site_of_a_host_atom": "Ni", "solution_energy_eV": {"r²SCAN": -1.36, "PBEsol": -1.25, "RPBE": -1.21}, "barrier_eV": {"r²SCAN": 1.53, "PBEsol": 1.58, "RPBE": 1.39}, "top_over_the_element_eV": {"r²SCAN": 0.17, "PBEsol": 0.34, "RPBE": 0.18}, "end_over_start_eV": {"r²SCAN": 1.29, "PBEsol": 1.37, "RPBE": 1.23}, "log10_of_the_hop's_rate_per_s": {"100 °C": {"r²SCAN": -7.7, "PBEsol": -8.5, "RPBE": -5.9, "spread": 2.6}, "400 °C": {"r²SCAN": 1.7, "PBEsol": 1.3, "RPBE": 2.7, "spread": 1.4}}, "in_r²SCAN": {"start's_distance_from_the_void_Å": 1.4, "at_the_start": {"neighbours": {"Ni": {"count": 3, "shortest_Å": 2.59, "mean_Å": 2.69}, "Zr": {"count": 8, "shortest_Å": 2.62, "mean_Å": 2.97}}, "charge_e": -1.48, "volume_Å³": 21.9, "moment_μB": 0.0, "atoms_near": "Ni 2.08 -0.87 1.27; Zr -1.27 2.04 -1.05; Zr 2.29 -0.59 -1.19; Zr -2.17 -0.14 1.56; Ni 1.39 1.80 -1.48; Ni 0.36 2.59 0.95; Zr 0.25 -2.79 0.47; Zr -2.45 -1.09 -1.43; Zr -0.03 -0.05 -3.14; Ni -0.16 -2.49 -2.12; Ni 0.40 -1.56 2.86; Zr 0.22 1.16 3.08; Zr 2.89 1.72 0.93"}, "host_atoms_displaced_over_1_Å_at_the_start": {"Ni": 1}, "rise_in_the_cell's_pressure_on_insertion_GPa": 0.93, "estimated_change_at_a_relaxed_volume_eV": {"solution_energy": -0.03, "barrier": -0.06}, "at_the_top": {"neighbours": {"Ni": {"count": 2, "shortest_Å": 2.56, "mean_Å": 2.69}, "Zr": {"count": 8, "shortest_Å": 2.5, "mean_Å": 3.0}}, "charge_e": -1.57, "volume_Å³": 23.1, "moment_μB": 0.0, "atoms_near": "Zr 0.20 1.35 -2.09; Zr -2.38 0.83 -0.13; Ni -0.07 -2.06 -1.52; Zr 0.71 -1.25 2.12; Zr 2.46 1.15 0.37; Ni 0.83 1.70 2.09; Zr -1.75 -2.59 0.27; Zr 2.52 -2.01 -0.83; Ni 2.27 -0.35 -2.70; Ni 0.73 -3.45 0.43"}, "moving_most_across_the_top": "the guest", "at_the_end": {"neighbours": {"Ni": {"count": 4, "shortest_Å": 2.5, "mean_Å": 2.86}, "Zr": {"count": 7, "shortest_Å": 2.55, "mean_Å": 2.84}}, "charge_e": -1.53, "volume_Å³": 21.7, "moment_μB": 0.0}, "jump_Å": 2.73, "neighbours_left_behind": 6, "other_atoms_that_moved_over_1_Å": ["Ni 2.8", "Ni 2.0", "Zr 1.5", "Ni 1.3"], "band": [[0.0, 0.0], [0.4, 0.08], [0.6, 0.09], [0.9, 0.31], [1.2, 0.66], [1.5, 1.03], [1.9, 1.3], [2.1, 1.42], [2.4, 1.36], [2.7, 1.19], [2.7, 1.16]], "other_bands'_tops_eV": ["1.64", "1.09 (to no well)", "1.65 (unfinished)", "1.74 (unfinished)", "1.84 (unfinished)"], "moved_with_spin": false, "rise_in_the_cell's_pressure_from_start_to_top_GPa": 0.67}}, {"cell": 2, "solution_energy_eV": {"r²SCAN": -1.07, "PBEsol": -0.89, "RPBE": -0.96}, "barrier_eV": {"r²SCAN": 0.61, "PBEsol": 0.53, "RPBE": 0.51}, "top_over_the_element_eV": {"r²SCAN": -0.46, "PBEsol": -0.37, "RPBE": -0.45}, "end_over_start_eV": {"r²SCAN": 0.5, "PBEsol": 0.48, "RPBE": 0.46}, "log10_of_the_hop's_rate_per_s": {"100 °C": {"r²SCAN": 4.7, "PBEsol": 5.7, "RPBE": 6.0, "spread": 1.3}, "400 °C": {"r²SCAN": 8.6, "PBEsol": 9.2, "RPBE": 9.4, "spread": 0.8}}, "in_r²SCAN": {"start's_distance_from_the_void_Å": 0.5, "at_the_start": {"neighbours": {"Ni": {"count": 4, "shortest_Å": 2.52, "mean_Å": 2.67}, "Zr": {"count": 7, "shortest_Å": 2.49, "mean_Å": 2.84}}, "charge_e": -1.52, "volume_Å³": 21.0, "moment_μB": 0.0, "atoms_near": "Zr -0.59 2.28 -0.80; Ni -2.48 -0.39 -0.05; Zr 2.37 -0.81 0.42; Ni 0.78 -0.11 2.55; Zr -0.71 -2.04 1.59; Ni 2.03 1.68 -0.63; Zr -0.40 -1.96 -1.86; Ni -1.65 0.20 -2.23; Zr -1.82 0.92 2.07; Zr 1.40 0.52 -2.84; Zr 1.38 2.47 1.75"}, "host_atoms_displaced_over_1_Å_at_the_start": {}, "rise_in_the_cell's_pressure_on_insertion_GPa": 1.24, "estimated_change_at_a_relaxed_volume_eV": {"solution_energy": -0.05, "barrier": 0.01}, "at_the_top": {"neighbours": {"Ni": {"count": 3, "shortest_Å": 2.44, "mean_Å": 2.71}, "Zr": {"count": 6, "shortest_Å": 2.49, "mean_Å": 2.79}}, "charge_e": -1.49, "volume_Å³": 22.3, "moment_μB": 0.0}, "moving_most_across_the_top": "the guest", "at_the_end": {"neighbours": {"Ni": {"count": 4, "shortest_Å": 2.48, "mean_Å": 2.78}, "Zr": {"count": 7, "shortest_Å": 2.55, "mean_Å": 2.98}}, "charge_e": -1.35, "volume_Å³": 22.1, "moment_μB": 0.0}, "jump_Å": 2.55, "neighbours_left_behind": 5, "other_atoms_that_moved_over_1_Å": ["Ni 1.5"], "band": [[0.0, 0.0], [0.1, 0.09], [0.3, 0.04], [0.7, 0.15], [1.2, 0.42], [1.8, 0.64], [2.3, 0.59], [2.5, 0.55]], "other_bands'_tops_eV": ["0.64", "0.76", "0.76", "1.42", "0.76 (unfinished)"], "moved_with_spin": false, "rise_in_the_cell's_pressure_from_start_to_top_GPa": -0.08}}, {"cell": 3, "took_the_site_of_a_host_atom": "Ni", "solution_energy_eV": {"r²SCAN": -0.97, "PBEsol": -0.93, "RPBE": -0.99}, "barrier_eV": {"r²SCAN": 0.63, "PBEsol": 0.73, "RPBE": 0.6}, "top_over_the_element_eV": {"r²SCAN": -0.34, "PBEsol": -0.21, "RPBE": -0.39}, "end_over_start_eV": {"r²SCAN": 0.43, "PBEsol": 0.47}, "log10_of_the_hop's_rate_per_s": {"100 °C": {"r²SCAN": 4.4, "PBEsol": 3.1, "RPBE": 4.8, "spread": 1.7}, "400 °C": {"r²SCAN": 8.4, "PBEsol": 7.7, "RPBE": 8.7, "spread": 1.0}}, "host_settled_by_eV": {"r²SCAN": 0.12}, "in_r²SCAN": {"start's_distance_from_the_void_Å": 2.6, "at_the_start": {"neighbours": {"Ni": {"count": 3, "shortest_Å": 2.6, "mean_Å": 2.65}, "Zr": {"count": 8, "shortest_Å": 2.62, "mean_Å": 2.91}}, "charge_e": -1.69, "volume_Å³": 22.9, "moment_μB": 0.0, "atoms_near": "Ni -0.55 -2.44 0.70; Ni -0.28 -0.97 2.40; Zr 2.29 0.32 -1.22; Zr -0.09 2.48 -1.14; Ni 0.20 0.49 -2.68; Zr -2.65 -0.21 0.73; Zr -0.49 -2.01 -1.90; Zr -0.61 1.88 2.10; Zr 2.22 0.58 1.86; Zr 1.99 -2.42 0.48; Zr -2.39 0.44 -2.38"}, "host_atoms_displaced_over_1_Å_at_the_start": {"Ni": 2}, "rise_in_the_cell's_pressure_on_insertion_GPa": 1.04, "estimated_change_at_a_relaxed_volume_eV": {"solution_energy": -0.04, "barrier": -0.05}, "at_the_top": {"neighbours": {"Ni": {"count": 2, "shortest_Å": 2.55, "mean_Å": 2.58}, "Zr": {"count": 6, "shortest_Å": 2.57, "mean_Å": 2.72}}, "charge_e": -1.52, "volume_Å³": 22.1, "moment_μB": 0.0, "atoms_near": "Ni 1.33 -1.11 1.87; Zr -1.97 -1.07 1.27; Zr 0.56 2.17 -1.31; Ni 0.67 -0.25 -2.51; Zr 0.43 1.27 2.34; Zr -1.79 -0.11 -2.06; Zr 2.68 -0.29 -0.87; Zr 0.26 -2.61 -1.18; Ni 0.07 -2.89 1.64; Ni -3.15 1.06 0.30; Ni -2.08 2.34 -1.25"}, "moving_most_across_the_top": "the guest", "at_the_end": {"neighbours": {"Ni": {"count": 3, "shortest_Å": 2.47, "mean_Å": 2.54}, "Zr": {"count": 6, "shortest_Å": 2.46, "mean_Å": 2.73}}, "charge_e": -1.48, "volume_Å³": 20.3, "moment_μB": 0.0}, "jump_Å": 2.72, "neighbours_left_behind": 6, "other_atoms_that_moved_over_1_Å": ["Ni 2.8", "Ni 1.4"], "band": [[0.0, 0.0], [0.2, 0.16], [0.6], [1.2, 0.64], [1.8, 0.41], [2.2, 0.55], [2.7]], "other_bands'_tops_eV": ["0.64", "1.13", "1.47 (unfinished)", "1.60 (unfinished)"], "moved_with_spin": false, "rise_in_the_cell's_pressure_from_start_to_top_GPa": 0.52}}, {"cell": 3, "solution_energy_eV": {"r²SCAN": -0.99, "PBEsol": -0.84, "RPBE": -0.93}, "barrier_eV": {"r²SCAN": 0.8, "PBEsol": 0.94, "RPBE": 0.82}, "top_over_the_element_eV": {"r²SCAN": -0.19, "PBEsol": 0.1, "RPBE": -0.11}, "end_over_start_eV": {"r²SCAN": 0.24, "PBEsol": 0.21, "RPBE": 0.27}, "log10_of_the_hop's_rate_per_s": {"100 °C": {"r²SCAN": 2.1, "PBEsol": 0.1, "RPBE": 1.8, "spread": 2.0}, "400 °C": {"r²SCAN": 7.2, "PBEsol": 6.1, "RPBE": 7.0, "spread": 1.1}}, "host_settled_by_eV": {"r²SCAN": 0.12}, "in_r²SCAN": {"start's_distance_from_the_void_Å": 1.1, "at_the_start": {"neighbours": {"Ni": {"count": 5, "shortest_Å": 2.49, "mean_Å": 2.78}, "Zr": {"count": 7, "shortest_Å": 2.56, "mean_Å": 2.89}}, "charge_e": -1.33, "volume_Å³": 20.4, "moment_μB": 0.0, "atoms_near": "Ni 1.61 1.31 1.37; Ni 0.00 2.54 -0.11; Zr 0.08 -1.33 -2.18; Zr -2.36 1.24 0.11; Zr 0.87 -1.13 2.35; Ni -1.85 -0.41 2.09; Zr 2.81 -0.68 -0.22; Zr -1.51 -2.45 0.40; Ni -2.34 -0.62 -1.70; Zr -0.43 1.59 -2.60; Ni 1.18 -2.84 0.32; Zr -0.60 1.98 2.63"}, "host_atoms_displaced_over_1_Å_at_the_start": {"Ni": 1, "Zr": 1}, "rise_in_the_cell's_pressure_on_insertion_GPa": 1.34, "estimated_change_at_a_relaxed_volume_eV": {"solution_energy": -0.07, "barrier": -0.03}, "at_the_top": {"neighbours": {"Ni": {"count": 3, "shortest_Å": 2.33, "mean_Å": 2.55}, "Zr": {"count": 6, "shortest_Å": 2.46, "mean_Å": 2.74}}, "charge_e": -1.55, "volume_Å³": 20.5, "moment_μB": 0.0, "atoms_near": "Ni -1.51 1.14 1.36; Zr 2.20 1.09 0.11; Zr -1.16 -2.31 0.27; Zr -1.86 -0.09 -1.84; Ni -0.04 -0.53 2.58; Ni 0.61 1.40 -2.19; Zr 1.20 -1.23 -2.05; Zr 1.91 -1.96 1.02; Zr -0.69 2.98 -0.65; Ni 2.16 0.74 2.72"}, "moving_most_across_the_top": "Ni, 3.9 Å from the guest", "at_the_end": {"neighbours": {"Ni": {"count": 4, "shortest_Å": 2.39, "mean_Å": 2.64}, "Zr": {"count": 7, "shortest_Å": 2.5, "mean_Å": 2.84}}, "charge_e": null, "moment_μB": 0.0}, "jump_Å": 2.49, "neighbours_left_behind": 7, "other_atoms_that_moved_over_1_Å": ["Zr 1.5", "Zr 1.4", "Ni 1.3"], "band": [[0.0, 0.0], [0.2, 0.03], [0.6, 0.05], [0.8, 0.2], [1.0, 0.37], [1.2, 0.58], [1.3, 0.41], [2.2, 0.74], [2.2, 0.85], [2.4, 0.54], [2.5, 0.24]], "band's_warnings": ["neb_end_point"], "other_bands'_tops_eV": ["1.09", "1.44", "1.66", "1.35 (unfinished)", "1.52 (unfinished)"], "moved_with_spin": false, "rise_in_the_cell's_pressure_from_start_to_top_GPa": 0.24}}], "run_times": ["a search for paths on the learned potential PET-MAD-S 1.6 (101 atoms): 3,340 s on 16 vCPUs (AMD EPYC).", "r²SCAN relaxations and elastic bands in our DFT code, for a guest in a void, 6 runs (101 atoms): 1,502 to 2,699 s each on 16 vCPUs (AMD EPYC, Intel Xeon).", "searches for saddles and their ends with a learned potential, and not DFT, 7 runs (101 atoms): 65 to 146 s each on one shared H100.", "r²SCAN relaxations and elastic bands in our DFT code, for a guest in a void, 8 runs (101 atoms): 49 to 95 s each on one H200.", "a search for paths on the learned potential PET-MAD-S 1.6 (101 atoms): 2,681 s on 4 vCPUs (AMD EPYC).", "searches for lower electronic states, and single points in r²SCAN, PBEsol and RPBE, in our DFT code, 11 runs (100 to 101 atoms): 38 to 142 s each on one H200.", "r²SCAN relaxation of an element's crystal in our DFT code (1 atoms): 9 s on 8 vCPUs (AMD EPYC).", "PBEsol relaxation of an element's crystal in our DFT code (1 atoms): 7 s on 8 vCPUs (AMD EPYC).", "RPBE relaxation of an element's crystal in our DFT code (1 atoms): 9 s on 8 vCPUs (AMD EPYC)."]}